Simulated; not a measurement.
{"formula": "MgZr2Ir2", "space_group": "P4/mbm", "property": "Mössbauer parameters", "of": {"nucleus": "193Ir"}, "method": {"name": "r²SCAN", "program": "dft", "known_error": "These runs use's own PAW data, which differ from the ground state's."}, "notes": ["Spin–orbit coupling is left out, which can move the gradients at and beside Ir. In our tests it moved some heavy elements' by next to nothing, and Bi's in Bi₂Se₃ by over half."], "values": {"sites": {"Ir": {"isomer_shift_mm_per_s": 1.7, "quadrupole_splitting_mm_per_s": 1.54, "Vzz_1e21_V_per_m2": 10.0, "asymmetry": 0.08, "Vzz_axis": "along c"}}}, "structure": {"cell": {"a": 7.745, "c": 3.164}, "sites": [["Mg", "2a", 0, 0, 0], ["Zr", "4h", 0.1575, 0.6575, 0.5], ["Ir", "4g", 0.3607, 0.8607, 0]], "relaxed_in": "r²SCAN", "starting_structure": "a calculated one from the Alexandria database"}, "ground_state": {"method": "r²SCAN", "program": "dft", "energy_above_hull_meV_per_atom": 54, "magnetic_order": "none"}, "notes_on_the_results": {"notes": ["The parameters are for atoms at rest. Velocities are for the γ ray of 73 keV. The splitting has the sign of eQVzz, for the ground level's tabulated quadrupole moment Q of +751 mb (Stone, IAEA, INDC(NDS)-0833, 2021).", "By Löwdin's projections in the DFT code, Ir's d orbitals hold 8.11 electrons, and dxy + dx²−y² − (dxz + dyz)/2 − dz² is +0.11, with z along the axis of Vzz. These counts move charge from anions to cations, so they compare only between sites with like neighbours, and to about 0.03 electron. A positive imbalance makes Vzz more positive, but uneven p orbitals, which aren't counted, often outweigh it.", "The isomer shift is against Ir metal, from the density at the nucleus by a straight line that is fitted to the measured shifts of 7 sites. So few sites make the known error itself unsure, and five of them are complex ions, which we calculated in salts of our own choice."]}, "run_times": {"this_property": ["r²SCAN single point with electric field gradients (10 atoms, 2,106 k-points): 68 s on 4 vCPUs (Intel Xeon).", "r²SCAN single point with electric field gradients on a coarser k-mesh as a check (10 atoms, 980 k-points): 25 s on 4 vCPUs (Intel Xeon).", "r²SCAN single point (10 atoms, 450 k-points): 50 s on 4 vCPUs (Intel Xeon).", "Together these used 9.5 vCPU-minutes."]}}